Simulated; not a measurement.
{"formula": "Zr3IrPd", "space_group": "Cmcm", "property": "relaxed structure and formation energy", "method": {"name": "r²SCAN", "program": "dft", "known_error": "On alloys and other crystals with few anions or none in our tests, it missed measured formation enthalpies by 0.05 eV per atom and volumes by 1.5% on average. Its competing phases and elements may have used any of our builds. Put on one zero, their energies agreed within 0.13 meV per atom in nine of ten, but about one magnetic run in fifty ended in another state."}, "notes": ["A learned potential took the relaxation's first steps, and DFT finished it. No distortion of lower symmetry was looked for, except any that an order of spins or orbitals brings, so the crystal may be unstable against one.", "The values with spin–orbit coupling rest on a further run, with no atom moved. All the others leave it out.", "The hull is built from a list of measured and predicted phases of these elements, in the same method. Most of those were relaxed by a learned potential and then loosely by DFT, which in a few left the potential's cell as it was.", "In our tests the cohesive energies of 22 transition metals missed by 0.4 eV per atom on average, and a compound carries its elements' errors in proportion.", "The states at the Fermi level are averaged over about 0.1 eV.", "A label such as Zr1 counts that element's sites, in the structure's order.", "The formation energy is relative to ω-Zr (lower in r²SCAN than its usual form), fcc Ir and fcc Pd (ferromagnetic in r²SCAN, unlike the real metal; the moments lower that metal by about 10 meV per Pd atom).", "Our list of phases has no other structure of this formula, so none was compared."], "values": {"formation_energy_eV_per_atom": -0.662, "energy_above_hull_meV_per_atom": 69, "cohesive_energy_eV_per_atom": 6.32, "band_gap_eV": 0.0, "states_at_fermi_level_per_eV_per_atom": 0.89, "unenhanced_sommerfeld_coefficient_mJ_per_K2_per_mol_of_atoms": 2.1, "density_g_per_cm3": 9.96, "volume_Å3_per_atom": 19.09, "magnetic_order": "none", "formation_energy_with_spin_orbit_eV_per_atom": -0.66, "band_gap_with_spin_orbit_eV": 0.0, "states_at_fermi_level_with_spin_orbit_per_eV_per_atom": 0.86, "dimensions_of_bonding": 3, "is_polar": false, "nearest_neighbours_Å": {"Zr–Ir": 2.82, "Zr–Pd": 2.84}, "neighbours": {"Zr1": "2 Pd at 2.84 Å, 2 Ir at 2.94 Å and 9 Zr (4 at 3.10, 1 at 3.26 and 4 at 3.35 Å)", "Zr2": "4 Ir at 2.82 Å, 4 Pd (2 at 2.90 and 2 at 2.91 Å) and 6 Zr (2 at 3.26 and 4 at 3.35 Å)", "Zr3": "2 Pd at 2.85 Å, 2 Ir at 2.93 Å and 9 Zr at 3.10 to 3.35 Å", "Ir": "8 Zr (4 at 2.82, 2 at 2.93 and 2 at 2.94 Å) and 5 Pd (1 at 3.21 and 4 at 3.35 Å)", "Pd": "8 Zr at 2.84 to 2.91 Å and 5 Ir (1 at 3.21 and 4 at 3.35 Å)"}, "lowest_mixture_of_other_formulas": [{"formula": "Zr2Ir", "space_group": "Pnma", "share_of_atoms": 0.6, "formation_energy_eV_per_atom": -0.765, "structure_is_from": "Alexandria"}, {"formula": "ZrPd", "space_group": "Cmcm", "share_of_atoms": 0.4, "formation_energy_eV_per_atom": -0.68, "structure_is_from": "the Materials Project"}], "energy_above_that_mixture_meV_per_atom": 69}, "structure": {"cell": {"a": 4.724, "b": 17.041, "c": 4.743}, "sites": [["Zr", "4c", 0, 0.0585, 0.25], ["Zr", "4c", 0, 0.2499, 0.25], ["Zr", "4c", 0, 0.4411, 0.25], ["Ir", "4c", 0, 0.8398, 0.25], ["Pd", "4c", 0, 0.6515, 0.25]], "relaxed_in": "r²SCAN", "before_relaxation": {"source": "a calculated one from the Alexandria database", "space_group": "Cmcm", "cell": {"a": 4.761, "b": 17.025, "c": 4.772}, "sites": [["Zr", "4c", 0, 0.0582, 0.25], ["Zr", "4c", 0, 0.2497, 0.25], ["Zr", "4c", 0, 0.4412, 0.25], ["Ir", "4c", 0, 0.8411, 0.25], ["Pd", "4c", 0, 0.6516, 0.25]]}}, "notes_on_the_results": {"notes": ["No lower state came from starting with parallel or opposed spins."]}, "run_times": {"relaxation_and_ground_state": ["The learned potential PET-MAD, first guess at the structure, which DFT may not use (10 atoms): 13 s on 4 vCPUs (AMD EPYC).", "r²SCAN single point, 16 runs (10 atoms): from 17 s (160 k-points, light settings) to 52 s (160 k-points, spin-polarised, light settings) on 4 vCPUs (Intel Xeon), summing to 10 min.", "r²SCAN single point, 4 runs (20 atoms, spin-polarised, light settings): from 11 s to 48 s (both of those: 80 k-points) on 16 vCPUs, summing to 2.4 min.", "r²SCAN relaxation (10 atoms, 224 k-points, 7 steps): 17 s on 16 vCPUs (Intel Xeon).", "r²SCAN single point with band energies (10 atoms, 280 k-points, bands at 214 k-points): 11 s on 16 vCPUs (Intel Xeon).", "r²SCAN single point with density of states (10 atoms, 100 k-points, 800-point k-mesh for the density of states): 11 s on 16 vCPUs (Intel Xeon).", "r²SCAN+SOC single point with density of states (10 atoms, 100 k-points, 800-point k-mesh for the density of states): 36 s on 16 vCPUs (Intel Xeon).", "Together these used 98 vCPU-minutes."]}}